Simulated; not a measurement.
{"formula": "Ba2YCu4O8", "space_group": "Cmmm", "property": "relaxed structure and ground state", "method": {"name": "r²SCAN+D3", "program": "dft", "in_general": "The crystal is relaxed with density functional theory in a plane-wave PAW code, using r²SCAN+D3, with spin. That is r²SCAN, a meta-GGA functional, with the D3(BJ) correction for dispersion forces. DFT starts from a learned potential's guess (PET-MAD or PET-OMat) where that lies near the starting structure, and from the starting structure too where the guess goes far. A few collinear magnetic orders are tried wherever a moment survives, and the relaxation keeps the starting symmetry unless such an order lowers it. All this is at 0 K, for perfectly ordered crystals, without zero-point energy, spin–orbit coupling or a Hubbard U. D3 adds an attraction between pairs of atoms, whose strength goes by their elements and their numbers of neighbours. It is used with Becke–Johnson damping and without its three-body term. D4 has one, but its pair terms differ too, since they depend on charges and have other fitted numbers. In the binding between layers, chains or molecules, that difference outweighed the triples in about half of 38 crystals that we compared. For some elements the pairs' strength can change abruptly with the number of neighbours, which put steps of up to 75 meV per atom in the energies of their measured crystals as we scaled the cells. Such steps turned up with Cr, Mn, Fe, Co, Ni, Ge, Mo, Tc, Ru, Pd, In, Sn, W, Re, Tl and Pb, though seldom with some of them.", "caveats": ["The ground state's runs didn't search the filling of the open d or f shell, so a state of lower energy, perhaps with a gap, may have been missed."]}, "structure": {"cell": {"a": 3.847, "b": 26.929, "c": 3.84}, "sites": [["Ba", "4i", 0, 0.1353, 0], ["Y", "2a", 0, 0, 0], ["Cu", "4j", 0, 0.2873, 0.5], ["Cu", "4j", 0, 0.4387, 0.5], ["O", "4i", 0, 0.4471, 0], ["O", "4j", 0, 0.0527, 0.5], ["O", "4j", 0, 0.2179, 0.5], ["O", "4j", 0, 0.3547, 0.5]], "relaxed_in": "r²SCAN+D3", "starting_structure": "a measured one from the Crystallography Open Database", "before_relaxation": {"space_group": "Cmmm", "cell": {"a": 3.871, "b": 27.231, "c": 3.84}, "sites": [["Ba", "4i", 0, 0.135, 0], ["Y", "2a", 0, 0, 0], ["Cu", "4j", 0, 0.287, 0.5], ["Cu", "4j", 0, 0.4386, 0.5], ["O", "4i", 0, 0.4475, 0], ["O", "4j", 0, 0.0521, 0.5], ["O", "4j", 0, 0.2182, 0.5], ["O", "4j", 0, 0.3544, 0.5]]}}, "values": {"volume_Å3_per_atom": 13.26, "density_g_per_cm3": 6.23, "formation_energy_eV_per_atom": -1.917, "band_gap_eV": 0.0, "magnetic_order": "antiferromagnetic", "net_spin_moment_μB_per_formula_unit": 0.0, "largest_atomic_spin_moment_μB": 0.47}, "measured": ["Measured at 295 K: a = 3.871 Å, b = 27.231 Å and c = 3.840 Å (Lightfoot et al., Acta Crystallographica C, 1991; COD 1000031). The relaxed volume is 1.7% smaller. In the measured cell, the relaxed fractional coordinates put every atom within 0.02 Å of its measured place."], "notes_on_the_results": {"notes": ["Relaxed Ba₂YCu₄O₈: space group Cmmm, 15 atoms in the primitive cell, 13.26 Å³ per atom, 6.23 g/cm³", "Neighbours: Ba has 10 O (4 at 2.73 and 6 at 2.94 Å). Y has 8 O at 2.39 Å [YO₈ cube]. Cu1 has 4 O (1 at 1.82, 1 at 1.87 and 2 at 1.93 Å) [CuO₄ square, angles 86 to 94°]. Cu2 has 5 O (2 at 1.93, 2 at 1.94 and 1 at 2.26 Å) [CuO₅ square pyramid]. O1 and O2 have 2 Cu at 1.93 to 1.94 Å (166 to 167° apart), 2 Y at 2.39 Å and 2 Ba at 2.94 Å. O3 has 3 Cu (1 at 1.87 and 2 at 1.93 Å) and 2 Ba at 2.94 Å. O4 has 2 Cu at 1.82 and 2.26 Å (180° apart) and 4 Ba at 2.73 Å. The shortest Cu–Cu distance is 2.78 Å, Y–Cu 3.18 Å, Ba–Cu 3.37 Å, Ba–Y 3.64 Å, Ba–Ba 3.84 Å and Y–Y 3.84 Å.", "Formation energy: −1.917 eV per atom, from bcc Ba (space group Im-3m), hcp Y (space group P6_3/mmc, ferromagnetic in r²SCAN+D3, unlike the real metal; the moments lower it by about 40 meV per atom), fcc Cu (space group Fm-3m) and O₂ molecules.", "Magnetism: antiferromagnetic, with no net moment. Spins are parallel out to 3.30 Å, and opposed in all of the Cu2–Cu2 pairs at 3.84 Å and in all at 5.07 Å. The spins form alternating (111) layers, 2.7 Å apart. The pairs that O bridges at over 140° are Cu–O–Cu at 3.84 Å (166 to 167°), all opposed. The moments within atomic spheres, whose radii are about 0.4 of each atom's shortest bond and so grow with it, are Cu2 ±0.47 μB.", "This is the lowest state found from ten collinear starts. On the structure relaxed from parallel spins, rougher runs with fewer k-points give the states these energies in meV per magnetic atom, by the share of Cu2–Cu2 pairs that are opposed: this order (none at 3.30 Å, all at 3.83 Å and all at 3.85 Å), −36; parallel (0.2 μB on Cu), 0; all at 3.30 Å, none at 3.83 Å and none at 3.85 Å (0.2 μB on Cu), +0.6; no moments, +3.8. With each relaxed and with the full k-points, this state lies 38 meV per magnetic atom below parallel spins. The atoms that count as magnetic here are half of the Cu.", "Band gap (r²SCAN+D3): none, so it is a metal. The density of states at the Fermi level, averaged over about 0.1 eV, is 0.15 per eV per atom."]}, "run_times": {"this_calculation": ["r²SCAN+D3 single point, 10 runs (15 atoms): from 9 s (112 k-points, light settings) to 29 s (160 k-points, spin-polarised, light settings) on 4 vCPUs, summing to 3.3 min.", "r²SCAN+D3 single point, 11 runs (spin-polarised): from 11 s (15 atoms, 196 k-points, light settings) to 65 s (30 atoms, 242 k-points) on 16 vCPUs, summing to 6.4 min.", "r²SCAN+D3 relaxation, 3 runs (spin-polarised): from 23 s (15 atoms, 196 k-points, 6 steps) to 97 s (30 atoms, 242 k-points, 4 steps) on 16 vCPUs, summing to 2.4 min.", "r²SCAN+D3 single point with band energies (30 atoms, 242 k-points, bands at 164 k-points, spin-polarised): 1.7 min on 16 vCPUs (AMD EPYC).", "s-dftd3, D3 dispersion energies at several volumes (15 atoms): 2 s on 4 vCPUs (AMD EPYC).", "Together these used 3.0 vCPU-hours."]}}